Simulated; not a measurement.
{"material": "amorphous Si₁O₁.₂₂N₀.₅₂ on InGaAs₂", "family": "amorphous insulators on silicon, germanium and other cubic channels", "design": {"channel": "InGaAs2", "host": "Si", "guest": null, "share": 0.2, "nitrogen": 0.3}, "what": "band alignment of amorphous Si₁O₁.₂₂N₀.₅₂ and InGaAs₂(001), as the mean of 10 stacks", "method": "A stack is periodic, with two abrupt interfaces on InGaAs₂(001), and has no native oxide, interlayer, hydrogen or fixed charge. Both of the channel's faces end in Ga and In. The insulator has just enough extra anions to take the electrons of the faces' cut bonds. The channel is an unstrained, ordered cell of eight atoms, and not a random alloy. The insulator was melted and quenched between the faces by the learned potential PET-MAD, with every mass set to 25 u, under restraints that keep the channel whole, its back bonds free of anions, the anions apart and the film unpolarised. Then r²SCAN relaxed it for up to about eight steps at one k-point, with the channel's inner planes held, and lined up the two sides by the potentials at their atoms. The insulator's edges are medians over 6 cells of the glass alone, which PET-MAD quenched and r²SCAN relaxed. They are from PBE0 with 1/ε∞ of exact exchange, in one snapshot of PET-MAD's zero-point and 300 K vibrations. The channel's edges are HSE06's at r²SCAN's lattice, with the valence edge raised as spin–orbit coupling raises r²SCAN's. The code is our DFT code, but for the channel's lattice and spin–orbit shift and the glass's ε∞, which are VASP's. The optical permittivity is from r²SCAN in VASP.", "check_against_measurements": {"summary": "This method failed its check, against internal photoemission from one group on 12 channels and photoemission from seven groups on silicon. Between channels, a change in the insulator's conduction edge over the channel's valence edge was 0.68 eV off (root mean square), where 0.5 was allowed and predicting no change gives 0.70. A change of insulator was 0.69 eV off for electrons, against 0.64, and 0.87 for holes, against 0.92. Without silica, both were about twice as far off as predicting no change. Against internal photoemission, the conduction edges of insulators other than silica lay 0.5 eV too low on silicon, on average, and 0.5 eV too high on germanium. Barriers for holes were 0.7 eV too high on average, and Al₂O₃'s and HfO₂'s on silicon 0.9 to 2.3 eV too high. Nine of the alloy channels weren't compared, SiGe among them. The channel's gap, which the barrier for electrons subtracts, is unchecked, as are the density, the permittivity and the bonds.", "properties": {}}, "caveats": ["The potential feels no long-range field, and it sets where the ions near the interface end up, and so the interface's dipole. Melting eight pairs again in r²SCAN moved their mean barriers by up to 0.7 eV, and the standard errors leave that out.", "A stack has a gap if r²SCAN gives it over 0.3 eV at its one k-point. The others are averaged in, and the mean is unsound if they are the majority.", "By our own rule, a cell is partly crystallised if its cations' strongest Bragg peak is over half a perfect crystal's. Glassy ones have 0.15 to 0.4 of it, and some lie between.", "The hybrid's gaps of these glasses can miss those of real films by about 2 eV either way. Silica's is 9.9 eV against a measured 8.9 (Afanas'ev and Stesmans, 2000)."], "percent_of_stacks_with_a_gap": 60.0, "channel_gap_ev": 0.52, "values": {"electron_barrier_ev": 3.582, "hole_barrier_ev": 2.473, "insulator_gap_ev": 6.575, "density_g_cm3": 2.412, "optical_permittivity": 2.592}, "standard_errors_of_sampling": {"electron_barrier_ev": 0.177, "hole_barrier_ev": 0.207, "insulator_gap_ev": 0.314, "density_g_cm3": 0.021, "optical_permittivity": 0.024}, "standard_deviation_between_stacks_ev": 0.314, "with_the_glass_edges_from": {"r2scan": {"electron_barrier_ev": 2.551, "hole_barrier_ev": 0.628}, "hse06": {"electron_barrier_ev": 2.824, "hole_barrier_ev": 1.288}, "dielectric_dependent_pbe0_at_rest": {"electron_barrier_ev": 3.646, "hole_barrier_ev": 2.455}}, "partly_crystallised_but_counted_with_the_rest": {"stacks": "0 of 10", "cells_of_the_glass": "0 of 6"}, "definitions": "The barrier for holes is the channel's valence edge less the insulator's, and that for electrons is the insulator's conduction edge less the channel's. By our own rule, the glass's valence edge passes over one filled level for every 20 anions, which in oxides usually puts it 0.2 to 0.7 eV under the highest, and with nitrogen can put it further. Its conduction edge passes over up to as many empty levels that are spread over fewer than ten atoms.", "run_times": ["r²SCAN and HSE06 on the channel's crystal in our DFT code (8 atoms): 279 s on 16 vCPUs (AMD EPYC).", "melt, quench and vibrations of the glass with PET-MAD, 6 runs (118 atoms): 2,823 to 2,901 s each on 4 vCPUs (AMD EPYC).", "r²SCAN relaxation of the glass in our DFT code, 6 runs (118 atoms): 81 to 374 s each on 16 vCPUs (AMD EPYC, Intel Xeon).", "levels of the glass in our DFT code, once with HSE06 and twice with dielectric-dependent PBE0, 6 runs (118 atoms): 159 to 203 s each on 16 vCPUs (AMD EPYC).", "melt and quench of the insulator on the channel with PET-MAD, 10 runs (268 atoms): 665 to 4,477 s each on 16 vCPUs (AMD EPYC, Intel Xeon).", "r²SCAN relaxation of the stack in our DFT code, 10 runs (268 atoms): 229 to 863 s each on 16 vCPUs (AMD EPYC, Intel Xeon)."]}